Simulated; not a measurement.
{"formula": "Zr3AgC", "space_group": "Cmcm", "property": "relaxed structure and formation energy", "method": {"name": "r²SCAN", "program": "dft", "known_error": "On alloys and other crystals with few anions or none in our tests, it missed measured formation enthalpies by 0.05 eV per atom and volumes by 1.5% on average. Its competing phases and elements may have used any of our builds. Put on one zero, their energies agreed within 0.13 meV per atom in nine of ten, but about one magnetic run in fifty ended in another state."}, "notes": ["A learned potential took the relaxation's first steps, and DFT finished it. No distortion of lower symmetry was looked for, except any that an order of spins or orbitals brings, so the crystal may be unstable against one.", "The hull is built from a list of measured and predicted phases of these elements, in the same method. Most of those were relaxed by a learned potential and then loosely by DFT, which in a few left the potential's cell as it was.", "In our tests the cohesive energies of 22 transition metals missed by 0.4 eV per atom on average, and a compound carries its elements' errors in proportion.", "The states at the Fermi level are averaged over about 0.1 eV.", "A label such as Zr1 counts that element's sites, in the structure's order.", "The formation energy is relative to ω-Zr (lower in r²SCAN than its usual form), fcc Ag and graphite.", "Our list of phases has no other structure of this formula, so none was compared."], "values": {"formation_energy_eV_per_atom": -0.481, "energy_above_hull_meV_per_atom": 16, "cohesive_energy_eV_per_atom": 5.99, "band_gap_eV": 0.0, "states_at_fermi_level_per_eV_per_atom": 0.6, "unenhanced_sommerfeld_coefficient_mJ_per_K2_per_mol_of_atoms": 1.41, "density_g_per_cm3": 7.12, "volume_Å3_per_atom": 18.35, "magnetic_order": "none", "dimensions_of_bonding": 3, "is_polar": false, "nearest_neighbours_Å": {"Zr–C": 2.29, "Zr–Ag": 2.91}, "neighbours": {"Zr1": "2 C at 2.36 Å (151° apart), 2 Ag at 2.92 Å and 10 Zr (4 at 3.22, 4 at 3.35 and 2 at 3.37 Å)", "Zr2": "2 C at 2.29 Å (95° apart), 3 Ag (2 at 2.91 and 1 at 3.13 Å) and 10 Zr at 3.10 to 3.62 Å", "Ag": "8 Zr (4 at 2.91, 2 at 2.92 and 2 at 3.13 Å) and 2 Ag at 3.37 Å", "C": "6 Zr (4 at 2.29 and 2 at 2.36 Å) [CZr₆ octahedron, angles 85 to 95°]"}, "lowest_mixture_of_other_formulas": [{"formula": "Zr3C2", "space_group": "Fddd", "share_of_atoms": 0.5, "formation_energy_eV_per_atom": -0.885, "structure_is_from": "OQMD"}, {"formula": "Zr2Ag", "space_group": "I4/mmm", "share_of_atoms": 0.3, "formation_energy_eV_per_atom": -0.097, "structure_is_from": "the Materials Project"}, {"formula": "ZrAg", "space_group": "P4/nmm", "share_of_atoms": 0.2, "formation_energy_eV_per_atom": -0.123, "structure_is_from": "the Materials Project"}], "energy_above_that_mixture_meV_per_atom": 16}, "structure": {"cell": {"a": 3.371, "b": 11.924, "c": 9.128}, "sites": [["Zr", "4c", 0, 0.0489, 0.25], ["Zr", "8f", 0, 0.3764, 0.0518], ["Ag", "4c", 0, 0.7484, 0.25], ["C", "4a", 0, 0, 0]], "relaxed_in": "r²SCAN", "before_relaxation": {"source": "a calculated one from the Alexandria database", "space_group": "Cmcm", "cell": {"a": 3.382, "b": 12.001, "c": 9.165}, "sites": [["Zr", "4c", 0, 0.0471, 0.25], ["Zr", "8f", 0, 0.3766, 0.0503], ["Ag", "4c", 0, 0.7475, 0.25], ["C", "4a", 0, 0, 0]]}}, "notes_on_the_results": {"notes": ["The relaxed crystal is itself among the listed phases, one from Alexandria.", "No lower state came from starting with parallel or opposed spins."]}, "run_times": {"relaxation_and_ground_state": ["The learned potential PET-MAD, first guess at the structure, which DFT may not use (10 atoms): 9 s on 4 vCPUs (Intel Xeon).", "r²SCAN single point, 9 runs (10 atoms): from 12 s (180 k-points, light settings) to 57 s (180 k-points, spin-polarised, light settings) on 4 vCPUs, summing to 4.8 min.", "r²SCAN single point, 3 runs (spin-polarised, light settings): from 10 s (10 atoms, 180 k-points) to 22 s (20 atoms, 96 k-points) on 16 vCPUs (AMD EPYC), summing to 53 s.", "r²SCAN relaxation (10 atoms, 192 k-points, 6 steps): 12 s on 16 vCPUs (AMD EPYC).", "r²SCAN single point with band energies (10 atoms, 288 k-points, bands at 242 k-points): 14 s on 16 vCPUs (AMD EPYC).", "Together these used 41 vCPU-minutes."]}}